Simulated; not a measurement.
{"formula": "C12H19NO3", "space_group": "P1", "property": "band gap under pressure", "method": {"name": "r²SCAN+rVV10, from cells of slightly less and more volume with the shape and atoms relaxed, at 0 K", "program": "dft", "known_error": "In our tests of r²SCAN on nine mostly stiff crystals without moments, the gap's dE/d ln V was on average 1.0 eV from the measured one and its dE/dP 7 meV per GPa, though a soft crystal's error per GPa can be many times that."}, "notes": ["Its molecules, chains or layers are only weakly bound to one another, so the modulus, and any slope per GPa, is rough.", "The remaining notes are on the crystal's structure and ground state.", "In a crystal of molecules, the gap in r²SCAN+rVV10 was typically 35 to 45% narrower than by G₀W₀ in our tests."], "caution": "Some of these results are doubtful; see the notes after them.", "values": {"gap_slope_with_pressure_meV_per_GPa": -33.7, "gap_slope_with_log_volume_eV": 0.37, "least_direct_gap_slope_with_log_volume_eV": 0.54, "hydrostatic_bulk_modulus_GPa": 10.9}, "structure": {"cell": {"a": 5.873, "b": 10.498, "c": 11.197, "alpha": 109.56, "beta": 103.11, "gamma": 104.65}, "sites": [["C", "1a", 0, 0, 0], ["C", "1a", 0.0035, 0.6617, 0.7322], ["C", "1a", 0.0801, 0.996, 0.1369], ["C", "1a", 0.0974, 0.1149, 0.5111], ["C", "1a", 0.0801, 0.0972, 0.8398], ["C", "1a", 0.1145, 0.4035, 0.3383], ["C", "1a", 0.1362, 0.8584, 0.127], ["C", "1a", 0.1604, 0.0916, 0.9643], ["C", "1a", 0.2054, 0.7215, 0.2683], ["C", "1a", 0.356, 0.8538, 0.0791], ["C", "1a", 0.4515, 0.4743, 0.9306], ["C", "1a", 0.4637, 0.4675, 0.8062], ["C", "1a", 0.6078, 0.4277, 1.0057], ["C", "1a", 0.635, 0.4158, 0.7559], ["C", "1a", 0.6535, 0.4135, 0.6222], ["C", "1a", 0.6777, 0.9199, 0.785], ["C", "1a", 0.743, 0.5682, 0.6309], ["C", "1a", 0.7598, 0.9122, 0.9081], ["C", "1a", 0.7679, 0.6912, 0.4752], ["C", "1a", 0.7746, 0.373, 0.9547], ["C", "1a", 0.7881, 0.3676, 0.8306], ["C", "1a", 0.8295, 0.0143, 0.428], ["C", "1a", 0.8374, 0.0132, 0.7507], ["C", "1a", 0.8544, 0.2897, 0.2632], ["H", "1a", 0.0182, 0.6511, 0.827], ["H", "1a", 0.044, 0.7758, 0.753], ["H", "1a", 0.0371, 0.6317, 0.1943], ["H", "1a", 0.044, 0.8784, 0.2999], ["H", "1a", 0.1087, 0.2162, 0.5862], ["H", "1a", 0.1434, 0.6269, 0.6946], ["H", "1a", 0.1957, 0.0612, 0.5612], ["H", "1a", 0.1944, 0.1371, 0.4435], ["H", "1a", 0.2073, 0.1693, 0.8138], ["H", "1a", 0.2186, 0.7267, 0.3685], ["H", "1a", 0.2741, 0.2058, 0.2457], ["H", "1a", 0.3165, 0.8621, 0.9829], ["H", "1a", 0.3607, 0.9422, 0.3302], ["H", "1a", 0.3937, 0.7545, 0.0666], ["H", "1a", 0.3721, 0.7078, 0.2481], ["H", "1a", 0.3479, 0.159, 0.0348], ["H", "1a", 0.3151, 0.5123, 0.9677], ["H", "1a", 0.3344, 0.4986, 0.7461], ["H", "1a", 0.5233, 0.9455, 0.1512], ["H", "1a", 0.4645, 0.3576, 0.546], ["H", "1a", 0.4884, 0.8532, 0.7158], ["H", "1a", 0.5635, 0.4797, 0.4213], ["H", "1a", 0.5937, 0.4312, 0.1016], ["H", "1a", 0.6061, 0.6171, 0.6544], ["H", "1a", 0.6358, 0.8381, 0.9336], ["H", "1a", 0.6204, 0.73, 0.4968], ["H", "1a", 0.7521, 0.6682, 0.371], ["H", "1a", 0.7122, 0.3386, 0.2521], ["H", "1a", 0.739, 0.2415, 0.5371], ["H", "1a", 0.7716, 0.0216, 0.656], ["H", "1a", 0.8109, 0.2287, 0.3225], ["H", "1a", 0.8385, 0.2146, 0.1642], ["H", "1a", 0.8833, 0.5218, 0.4722], ["H", "1a", 0.8944, 0.3336, 1.0106], ["H", "1a", 0.9175, 0.325, 0.7903], ["H", "1a", 0.9506, 0.773, 0.5412], ["H", "1a", 0.922, -0.0071, 0.1745], ["H", "1a", 0.9672, 0.7635, 0.0602], ["O", "1a", 0.1469, 0.5175, 0.4355], ["O", "1a", 0.2922, 0.3759, 0.3004], ["O", "1a", 0.2976, 0.1122, 0.2308], ["O", "1a", 0.6531, 0.0556, 0.4516], ["O", "1a", 0.7951, 0.8933, 0.3381], ["O", "1a", 0.8196, 0.3482, 0.5798], ["N", "1a", 0.1897, 0.8585, 0.2642], ["N", "1a", 0.7375, 0.556, 0.4938]], "relaxed_in": "r²SCAN+rVV10", "starting_structure": "a measured one from the Crystallography Open Database"}, "ground_state": {"method": "r²SCAN+rVV10", "program": "dft", "energy_above_hull_meV_per_atom": 118, "band_gap_eV": 4.54, "magnetic_order": "none"}, "notes_on_the_results": {"notes": ["With 2% less and more volume (steps of 0.02 in ln V), and the shape and atoms relaxed, the pressure changes by +0.24 and −0.20 GPa, which is a bulk modulus of 10.9 GPa. Each 1% of volume changes a by 0.27%, b by 0.25% and c by 0.36%, and the angles too.", "The r²SCAN+rVV10 gap changes by −8 meV when squeezed and by +7 meV when stretched, so dE/d ln V is 0.37 eV and dE/dP is −33.7 meV per GPa.", "The least direct gap changes by −12 meV when squeezed and by +9 meV when stretched, so its dE/d ln V is 0.54 eV and its dE/dP is −49.1 meV per GPa.", "A slope of under 1 eV in the volume is within the method's error, so even its sign is unsure.", "The remaining notes are on the crystal's structure and ground state.", "Its volume ends 6% smaller than in the measured structure from which it began. The calculation leaves out thermal and zero-point expansion."]}, "run_times": {"this_property": ["r²SCAN+rVV10 relaxation in a fixed cell, 11 runs (70 atoms, 80 k-points): from 41 s (2 steps) to 13 min (10 steps) on 16 vCPUs, summing to 46 min.", "r²SCAN+rVV10 single point with band energies, 3 runs (70 atoms, 24 k-points): from 36 s (bands at 50 k-points) to 86 s (bands at 80 k-points) on 16 vCPUs (Intel Xeon), summing to 3.0 min.", "Together these used 13 vCPU-hours."]}}